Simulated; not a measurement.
{"formula": "Li6CoBr6Cl2", "space_group": "R-3m", "property": "refractive index and optical absorption", "method": {"name": "r²SCAN+U by independent particles, moved to HSE06's gap, without excitons, local fields, phonons or spin–orbit coupling", "program": "dft", "known_error": "We have no test on magnets, and in our tests on 54 other crystals with direct gaps over 1.2 eV, it missed the refractive index measured below the gap by 3% on average."}, "notes": ["In a magnet one shift for all transitions is crude, and those within an ion's own shell, which colour many such crystals, are missing.", "The onsets share the error of HSE06's gap. In our tests on 44 magnetic insulators of 3d metals, HSE06 missed the measured gap, mostly an edge of absorption, by 0.7 eV on average, and was usually too wide.", "The remaining notes are on the crystal's structure and ground state.", "In our tests on five chlorides and bromides, the gap in r²SCAN with a U was up to 1.5 eV too narrow.", "r²SCAN+U can choose the wrong magnetic order, or give one to a crystal that really has none.", "With a U, an order of the d orbitals can distort a crystal far more than it really does."], "caution": "Some of these results are doubtful; see the notes after them.", "structure": {"cell": {"a": 7.609, "c": 18.573}, "sites": [["Li", "9d", 0.5, 0, 0.5], ["Li", "9e", 0.5, 0, 0], ["Co", "3a", 0, 0, 0], ["Br", "18h", 0.1621, 0.8379, 0.0806], ["Cl", "6c", 0, 0, 0.2496]], "relaxed_in": "r²SCAN+U (U = 2.3 eV on Co)", "starting_structure": "a calculated one, made by putting other elements into a structure from the Materials Project or the Crystallography Open Database and relaxing it with the learned potential PET-OMat"}, "values": {"refractive_index_at_long_wavelengths": 1.81, "electronic_permittivity": 3.28, "refractive_index_at_589_nm": 1.84, "abbe_number": 36, "onset_of_direct_absorption_at_1_per_μm_eV": 4.31, "onset_above_band_gap_eV": 0.54, "onset_of_direct_absorption_at_10_per_μm_eV": 4.98, "direct_absorption_at_589_nm_per_μm": 0, "efficiency_of_an_ideal_solar_cell_0.5_μm_thick_by_direct_absorption_percent": 0.0}, "ground_state": {"method": "r²SCAN+U", "program": "dft", "energy_above_hull_meV_per_atom": 15, "magnetic_order": "antiferromagnetic"}, "notes_on_the_results": {"notes": ["Every transition is moved up by 0.94 eV, which makes the least direct gap 3.77 eV, as in HSE06. That is also its band gap.", "The transition across r²SCAN+U's least direct gap is forbidden or nearly so: its Kane energy 2|p|²/m is under 0.01 eV. The first transition at that point whose mean Kane energy is 1 eV or more lies 2.60 eV higher.", "Direct absorption that is under 1 per μm, but can still matter in a thick piece, begins at the least direct gap of 3.77 eV.", "Some polarisation reaches 1 per μm at 4.27 eV, and at 4.40 eV all of them do, a spread of 0.12 eV. By axis, it is first reached at 4.37 eV across c and 4.27 eV along c.", "Up to 11 eV, the mean ε₂, smoothed by 0.1 eV, has peaks of 1.1 at 5.1 eV and 7.4 at 9.8 eV.", "The order of its spins splits polarisations that the given structure makes alike, so the spread of the onsets is unsure, and the birefringence may owe something to that order.", "The remaining notes are on the crystal's structure and ground state.", "The crystal's structure is within 0.1 Å of space group Fm-3m.", "The crystal's relaxation began in space group Fm-3m with 15 atoms in the primitive cell, and didn't keep that symmetry."]}, "run_times": {"this_property": ["HSE06 single point with band energies (30 atoms, 12 k-points, bands at 7 k-points, spin-polarised): 80 s on 16 vCPUs (Intel Xeon).", "r²SCAN+U single point with independent-particle optics (30 atoms, 64 k-points, 219 bands, k·p interpolation between the k-points, spin-polarised): 2.3 min on 16 vCPUs (Intel Xeon).", "r²SCAN+U single point with independent-particle optics (30 atoms, 64 k-points, 1 k-point for the optics, 65 empty bands, spin-polarised): 70 s on 16 vCPUs (Intel Xeon).", "Together these used 77 vCPU-minutes."]}}